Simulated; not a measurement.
{"film": "amorphous Ga₂O₃", "defect": "one H in an oxygen vacancy", "method": "Plane-wave PAW DFT in VASP 6.6.1, with the potentials In_d, Ga_d_GW, Zn, O and H, at 450 eV, in a periodic amorphous cell of about 72 metal atoms, made self-consistent at the one k-point (¼, ¼, ¼). Each run begins with a rough one in PBEsol, which in a charged cell gives a BRMIX warning, as it starts from neutral atoms. Every run is a single point at a structure that r²SCAN relaxed in our DFT code, in a cell that a learned potential had quenched. A defect's structure is a minimum from a search about one site. It needn't be the lowest there, nor its charge the stable one. The cell has one defect for about 100 O, and a uniform background cancels any charge. Its O are matched to the perfect film's by the least movement, which also names any vacant site, and a distance from the defect is from the nearest of that site and its H. r²SCAN and LAK are meta-GGAs, and HSE06 is a screened hybrid. A hyperfine coupling, as ESR or ENDOR sees it, is between the cell's one unpaired electron and a nucleus, with the atoms at rest, scalar relativity and no spin–orbit coupling. It has an isotropic (Fermi contact) part and a dipolar one, and its principal values include both. The core's polarisation is included for O, and left out for the metals. The nuclear g-factors are 5.586 for ¹H, −0.758 for ¹⁷O, 1.231 for ¹¹⁵In, 1.344 for ⁶⁹Ga and 0.350 for ⁶⁷Zn, from PySCF's table. An atom's spin is that within its own sphere, so the atoms' spins add up to less than one, and H's small sphere holds only about 37% of a neutral H atom's. The spread is the share of the atoms over which the spin lies, by the participation ratio of their spins' sizes. The pattern's standard deviation is that in field of all the ESR lines together, resolved splittings included, from the couplings of all the cell's In, Ga and H, taken as those isotopes, over all directions, at a g of 2 and in a much greater field. It isn't one line's width, and where one nucleus gives most of it, ESR may see separate lines. In, Ga and Zn count as bonded to O within 2.65, 2.35 and 2.5 Å, and to H within 2.45, 2.2 and 2.25, and H to O within 1.3.", "film's_making": "The film is modelled by 8 cubic, periodic and stoichiometric cells of 180 atoms, with no surface and no hydrogen of their own. A learned potential cooled each from a melt, at 10 K/ps from 1,900 to 700 K, at no pressure. r²SCAN relaxed the cells to zero pressure, though a cube keeps a shear stress of about 1 GPa, and aged them: it put a vacancy (neutral, and +2) or a proton at each O, or a hydride beside each metal atom, relaxed, undid that and relaxed again, and kept any form that was over 0.04 eV lower with no O–O or metal–metal bond. A wider search can still find lower ones. A sputtered or ALD film isn't made so, and its structure may differ.", "known_errors": "Such a form is almost never the stable one, and many sites have none. Of about 2,100, 99% lay over the mean of the two neighbouring charges in HSE06, and a neutral H atom by 1.7 to 3.2 eV. In eight small radicals in r²SCAN, each element's largest principal values were on average within 3% of those of PySCF with all electrons. In another, whose spin lies in a p orbital of O, r²SCAN's isotropic part there was 50% too large, and HSE06's 4%. At a Zn with spin in its d shell, the core's term that is left out can exceed the isotropic coupling. In six defects' cells in r²SCAN, four k-points moved the largest isotropic coupling by at most 3%, though in three the gap closed, so a larger cell, which wasn't tried, might not hold the electron so. LAK's and HSE06's values are at r²SCAN's structure, and would differ at their own. No second code has repeated a film.", "lab_check": "Against the largest principal values at ten nuclei, of interstitial Zn in ZnSe, H in CaF₂, muonium in MgO and the radicals ZnH, GaO and InO, HSE06's median miss was 5%, with eight within 30%, which passes our bars of 15% and three quarters. r²SCAN's was 5%, and LAK's 6%. But the only Ga and In among them, in GaO and InO, were 46 and 68% too small in HSE06, 30 and 44% in r²SCAN, and 10 and 12% in LAK. We found no measured coupling of a vacancy, or in a film.", "series": "Hyperfine couplings: single H atoms in oxygen vacancies in amorphous Ga₂O₃", "cell": {"name": "cell 5, site 165", "atoms_with_no_defect": "Ga72 O108", "side_Å": 12.87, "film's_density_g/cm³": 5.26}, "charge": "0", "hydrogen_is": "H on metal", "metals_about_the_vacant_site_in_the_perfect_film": "Ga3", "atoms_within_4_Å_of_the_defect_or_described_below,_by_their_numbers_in_this_cell,_xyz_in_Å": "the vacant site: -0.13 0.27 -0.18; H 179: 0.00 0.00 0.00; Ga 4: 0.40 -0.74 1.43; Ga 20: -2.20 0.36 -0.23; Ga 41: 0.81 -0.18 -1.98; O 106: -1.53 2.05 -0.33; O 80: -2.04 -1.32 0.45; O 108: -0.17 -1.76 -1.79; O 119: 2.26 0.55 -1.12; O 93: -0.63 0.67 2.45; O 143: 2.22 -0.32 1.44; O 168: 0.51 -2.62 0.74; O 126: -0.04 1.29 -2.80; Ga 27: -1.09 -2.79 -0.44; Ga 22: -0.66 2.79 -1.78; Ga 2: 2.90 1.26 0.54; O 130: -2.83 -0.01 -1.94; O 160: 0.72 3.66 -1.05; O 115: 2.04 2.73 1.33; O 142: 0.13 -1.85 3.10; O 75: -3.48 1.18 0.82; Ga 42: -0.19 2.44 2.86; Ga 10: 2.25 -3.04 0.13; O 97: 1.72 -1.10 -3.41; Ga 16: 4.51 -4.27 2.48; Ga 24: 3.35 -2.08 -2.82; Ga 46: 6.36 -2.99 -1.38; O 155: 2.37 -4.83 -0.46", "electrons": "one more than O²⁻, OH⁻, H⁻ and H₂ need", "spin's_spread": {"r²SCAN": 0.023, "LAK": 0.023, "HSE06": 0.021}, "atom_with_the_most_spin_in_its_sphere": {"r²SCAN": "Ga 10", "LAK": "Ga 10", "HSE06": "Ga 10"}, "nuclei,_which_are_any_H_and_the_atoms_with_the_most_spin_or_contact_density": [{"nucleus": "¹H of atom 179", "neighbours_(and_how_many_O_each_metal_has)": "Ga at 1.66 Å (4 O), Ga at 2.15 Å (4 O); nearest O at 2.47 and 2.52 Å", "spin_in_s,_p_and_d": {"r²SCAN": "0.001 0.000 0.000", "LAK": "0.001 0.000 0.000", "HSE06": "0.001 0.000 0.000"}, "isotropic_coupling_MHz": {"r²SCAN": 4.0, "LAK": 2.6, "HSE06": 3.4}, "principal_values_MHz": {"r²SCAN": [2.6, 2.8, 6.4], "LAK": [1.2, 1.5, 5.2], "HSE06": [2.0, 2.3, 6.1]}}, {"nucleus": "⁶⁹Ga of atom 10", "neighbours": "O at 1.87, 1.88 and 1.90 Å; nearest metal Ga at 2.99 Å", "from_the_defect_Å": 3.79, "in_the_perfect_film": "O at 1.82, 1.83, 1.84 and 1.90 Å; nearest metal Ga at 3.02 Å", "moved_from_there_Å": 1.13, "spin_in_s,_p_and_d": {"r²SCAN": "0.177 0.128 0.003", "LAK": "0.181 0.127 0.001", "HSE06": "0.182 0.128 0.006"}, "isotropic_coupling_MHz": {"r²SCAN": 3521, "LAK": 3636, "HSE06": 3562}, "principal_values_MHz": {"r²SCAN": [3441, 3441, 3680], "LAK": [3551, 3552, 3806], "HSE06": [3480, 3480, 3725]}}, {"nucleus": "¹⁷O of atom 168", "neighbours_(and_how_many_O_each_metal_has)": "Ga at 1.90 Å (3 O), Ga at 1.99 Å (6 O), Ga at 2.01 Å (4 O), Ga at 2.24 Å (5 O)", "from_the_defect_Å": 2.77, "in_the_perfect_film": "Ga at 1.82 Å (4 O), Ga at 1.97 Å (6 O), Ga at 1.98 Å (5 O)", "moved_from_there_Å": 0.51, "spin_in_s,_p_and_d": {"r²SCAN": "0.007 0.058 0.000", "LAK": "0.006 0.061 0.000", "HSE06": "0.007 0.057 0.000"}, "isotropic_coupling_MHz": {"r²SCAN": -59.2, "LAK": -60.2, "HSE06": -59.1}, "principal_values_MHz": {"r²SCAN": [-47.0, -47.3, -83.4], "LAK": [-48.2, -48.6, -83.7], "HSE06": [-47.0, -47.2, -83.2]}}, {"nucleus": "¹⁷O of atom 155", "neighbours_(and_how_many_O_each_metal_has)": "Ga at 1.85 Å (4 O), Ga at 1.88 Å (3 O), Ga at 1.90 Å (5 O)", "from_the_defect_Å": 5.4, "in_the_perfect_film": "Ga at 1.83 Å (4 O), Ga at 1.86 Å (4 O), Ga at 1.92 Å (5 O)", "moved_from_there_Å": 0.17, "spin_in_s,_p_and_d": {"r²SCAN": "0.005 0.049 0.000", "LAK": "0.005 0.050 0.000", "HSE06": "0.005 0.048 0.000"}, "isotropic_coupling_MHz": {"r²SCAN": -44.5, "LAK": -45.6, "HSE06": -44.7}, "principal_values_MHz": {"r²SCAN": [-34.1, -34.3, -65.0], "LAK": [-35.6, -35.8, -65.3], "HSE06": [-34.3, -34.6, -65.3]}}, {"nucleus": "⁶⁹Ga of atom 24", "neighbours": "O at 1.89, 1.90, 1.91, 1.92 and 1.99 Å; nearest metal Ga at 2.76 Å", "from_the_defect_Å": 4.85, "in_the_perfect_film": "O at 1.89, 1.90, 1.90, 1.93 and 1.96 Å; nearest metal Ga at 2.77 Å", "moved_from_there_Å": 0.07, "spin_in_s,_p_and_d": {"r²SCAN": "0.002 0.004 0.004", "LAK": "0.001 0.002 0.005", "HSE06": "0.002 0.004 0.005"}, "isotropic_coupling_MHz": {"r²SCAN": 48.0, "LAK": 27.9, "HSE06": 42.6}, "principal_values_MHz": {"r²SCAN": [42.3, 42.6, 59.1], "LAK": [22.1, 22.4, 39.2], "HSE06": [36.7, 36.9, 54.4]}}, {"nucleus": "⁶⁹Ga of atom 16", "neighbours": "O at 1.84, 1.86, 1.87 and 1.87 Å; nearest metal Ga at 2.89 Å", "from_the_defect_Å": 6.69, "in_the_perfect_film": "O at 1.83, 1.83, 1.87 and 1.89 Å; nearest metal Ga at 2.86 Å", "moved_from_there_Å": 0.13, "spin_in_s,_p_and_d": {"r²SCAN": "0.004 0.003 0.001", "LAK": "0.003 0.003 0.001", "HSE06": "0.003 0.003 0.001"}, "isotropic_coupling_MHz": {"r²SCAN": 70.0, "LAK": 59.6, "HSE06": 58.7}, "principal_values_MHz": {"r²SCAN": [67.7, 67.9, 74.5], "LAK": [57.2, 57.4, 64.2], "HSE06": [56.3, 56.5, 63.2]}}, {"nucleus": "⁶⁹Ga of atom 46", "neighbours": "O at 1.77, 1.87, 1.88 and 1.89 Å; nearest metal Ga at 2.79 Å", "from_the_defect_Å": 7.16, "in_the_perfect_film": "O at 1.76, 1.86, 1.88 and 1.91 Å; nearest metal Ga at 2.80 Å", "moved_from_there_Å": 0.07, "spin_in_s,_p_and_d": {"r²SCAN": "0.002 0.002 0.001", "LAK": "0.002 0.002 0.001", "HSE06": "0.002 0.002 0.000"}, "isotropic_coupling_MHz": {"r²SCAN": 43.0, "LAK": 37.8, "HSE06": 36.5}, "principal_values_MHz": {"r²SCAN": [41.2, 41.6, 46.3], "LAK": [35.8, 36.2, 41.3], "HSE06": [34.8, 35.1, 39.5]}}], "ESR_pattern's_standard_deviation_mT": {"whole": {"r²SCAN": 140.8, "LAK": 145.4, "HSE06": 142.4}, "without_the_nucleus_that_adds_most": {"r²SCAN": 4.5, "LAK": 3.7, "HSE06": 3.8}}, "run_times": ["r²SCAN single point with spin, and hyperfine couplings, in VASP (180 atoms): 1,674 s on 16 vCPUs (AMD EPYC).", "LAK single point with spin, and hyperfine couplings, in VASP (180 atoms): 1,706 s on 16 vCPUs (AMD EPYC).", "HSE06 single point with spin, and hyperfine couplings, in VASP (180 atoms): 7,415 s on 32 vCPUs (AMD EPYC)."]}